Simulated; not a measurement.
{"formula": "Ga3Bi", "space_group": "Pm-3m", "property": "optical response and colour of a metal", "method": {"name": "r²SCAN", "program": "dft", "known_error": "In our tests on 21 metals, its reflectance near 633 nm missed the measured one by 4 percentage points in the median, but by 19 to 28 in copper, TiN and AuAl₂, and in an earlier test by 38 in VN."}, "notes": ["The spectrum is that of independent particles, without local fields or spin–orbit coupling. The free electrons' damping isn't calculated, but taken as 0.1 eV. The transitions between bands are smeared by 0.1 eV, and their lifetimes, which would smooth peaks and dips, are left out.", "A reflectance is a flat surface's at normal incidence, and the colour is that of its mirror reflection in daylight. They and ε are means over polarisations. The film is free-standing and has that mean ε, and the sunlight is AM1.5G. The sphere is far smaller than the wavelength, and a value for a range is a mean over photon energy. The dip is the lowest clear local minimum from 390 to 750 nm, and its place is only rough.", "The lowest plasmon is taken as the first energy at which ε₁ rises through zero with an ε₂ under 2, or under 5 if that zero is sharp. The strongest peak of energy loss can lie far higher. Over 8 eV ε₁ often grazes zero, so the plasmon can be many eV wide, and another zero could have counted. Its energy hasn't been tested against measurement."], "caution": "The crystal's structure or ground state is in some doubt; see the notes after the results.", "structure": {"cell": {"a": 4.484}, "sites": [["Ga", "3c", 0, 0.5, 0.5], ["Bi", "1a", 0, 0, 0]], "relaxed_in": "r²SCAN", "starting_structure": "a calculated one from the Alexandria database"}, "values": {"unscreened_plasma_energy_of_free_electrons_eV": 9.21, "lowest_plasmon_eV": 13.36, "interband_onset_eV": null, "reflectance_percent": {"450 nm": 80, "550 nm": 78, "633 nm": 87, "650 nm": 88}, "permittivity_at_633_nm": {"ε1": -34, "ε2": 16}, "dip_in_reflectance": {"wavelength_nm": 520, "reflectance_percent": 77}, "interband_ε2": {"0.5 eV": 132, "0.75 eV": 104, "1 eV": 72, "1.25 eV": 51, "1.5 eV": 32, "2 eV": 14, "3 eV": 14, "5 eV": 2.2}, "plasmonic_quality_−ε1/ε2_at_633_nm": 2.2, "colour_CIELAB": {"L*": 92, "a*": 4, "b*": 0, "C*": 4}, "sunlight_absorbed_by_an_opaque_piece_percent": 14, "daylight_through_a_10_nm_film_percent": 14, "absorption_of_a_small_sphere_in_water_um2_per_um3": {"400 to 700 nm": 6.5, "700 to 1350 nm": 0.98}, "mean_interband_ε2_from_800_to_2500_nm": 73}, "ground_state": {"method": "r²SCAN", "program": "dft", "energy_above_hull_meV_per_atom": 257, "magnetic_order": "none"}, "notes_on_the_results": {"notes": ["With the transitions between bands, the lowest plasmon lies at 13.36 eV, where the mean ε₁ rises through zero and ε₂, with the free electrons' part, is 0.19.", "Up to 8 eV, the mean ε₂ of the transitions between bands has a local peak of 20 at 2.4 eV. It is already over 1 at 0.3 eV, the lowest energy that is looked at, so no onset is given. A clear window, in which it stays under 1 just above the plasmon, is looked for only where the plasmon lies under 5 eV.", "The absorption of a small sphere of it in water has no strong, clear peak between 0.5 and 5 eV, but rises to 42 μm² per μm³ by 5 eV. The sphere's plasmon needs ε₁ near −3.5 and a small ε₂.", "The remaining notes are on the crystal's structure and ground state.", "Another structure of this formula, one built by analogy with a form of Tl₃Bi, in space group P6_3/mmc, lies 35 meV per atom below the crystal."]}, "run_times": {"this_property": ["r²SCAN single point with independent-particle optics (4 atoms, 686 k-points, 55 bands, k·p interpolation between the k-points): 29 s on 4 vCPUs (AMD EPYC)."]}}